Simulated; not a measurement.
{"formula": "Mg3AuAl3Si2", "space_group": "P-62m", "property": "optical response and colour of a metal", "method": {"name": "r²SCAN", "program": "dft", "known_error": "In our tests on 21 metals, its reflectance near 633 nm missed the measured one by 4 percentage points in the median, but by 19 to 28 in copper, TiN and AuAl₂, and in an earlier test by 38 in VN."}, "notes": ["The spectrum is that of independent particles, without local fields or spin–orbit coupling. The free electrons' damping isn't calculated, but taken as 0.1 eV. The transitions between bands are smeared by 0.1 eV, and their lifetimes, which would smooth peaks and dips, are left out.", "A reflectance is a flat surface's at normal incidence, and the colour is that of its mirror reflection in daylight. They and ε are means over polarisations. The film is free-standing and has that mean ε, and the sunlight is AM1.5G. The sphere is far smaller than the wavelength, and a value for a range is a mean over photon energy. The dip is the lowest clear local minimum from 390 to 750 nm, and its place is only rough.", "The lowest plasmon is taken as the first energy at which ε₁ rises through zero with an ε₂ under 2, or under 5 if that zero is sharp. The strongest peak of energy loss can lie far higher. Over 8 eV ε₁ often grazes zero, so the plasmon can be many eV wide, and another zero could have counted. Its energy hasn't been tested against measurement."], "values": {"unscreened_plasma_energy_of_free_electrons_eV": 3.64, "least_unscreened_plasma_energy_over_polarisations_eV": 3.49, "polarisation_of_plasmon_and_onset": "along c", "lowest_plasmon_eV": 15.73, "interband_onset_eV": null, "reflectance_percent": {"450 nm": 60, "550 nm": 57, "633 nm": 63, "650 nm": 62}, "permittivity_at_633_nm": {"ε1": 14, "ε2": 41}, "dip_in_reflectance": {"wavelength_nm": 510, "reflectance_percent": 54}, "interband_ε2": {"0.5 eV": 11, "0.75 eV": 7.2, "1 eV": 7.5, "1.25 eV": 29, "1.5 eV": 30, "2 eV": 41, "3 eV": 34, "5 eV": 6.0}, "colour_CIELAB": {"L*": 81, "a*": 6, "b*": -1, "C*": 6}, "sunlight_absorbed_by_an_opaque_piece_percent": 43, "daylight_through_a_10_nm_film_percent": 12, "width_of_hyperbolic_range_eV": 0.0, "absorption_of_a_small_sphere_in_water_um2_per_um3": {"400 to 700 nm": 7.5, "700 to 1350 nm": 2.1}, "mean_interband_ε2_from_800_to_2500_nm": 17}, "structure": {"cell": {"a": 6.676, "c": 4.085}, "sites": [["Mg", "3f", 0.411, 0, 0], ["Au", "1a", 0, 0, 0], ["Al", "3g", 0.7484, 0, 0.5], ["Si", "2d", "1/3", "2/3", 0.5]], "relaxed_in": "r²SCAN", "starting_structure": "a calculated one from the Alexandria database"}, "ground_state": {"method": "r²SCAN", "program": "dft", "energy_above_hull_meV_per_atom": 7, "magnetic_order": "none"}, "notes_on_the_results": {"notes": ["The free electrons' plasma energy is 3.64 eV (3.5 across c and 3.9 along c). The plasmon is given for light polarised along c, where the crystal conducts best. That polarisation's ε₁ first rises through zero at 0.70 eV, but with an ε₂ of 14 that is too damped to count as a plasmon. The lowest zero that is sharp, or has little loss, is the plasmon at 15.73 eV.", "Up to 8 eV, the mean ε₂ of the transitions between bands has local peaks of 41 at 2.0 eV and 36 at 2.8 eV. For light polarised along c, the ε₂ of the transitions between bands is already over 1 at 0.3 eV, the lowest energy that is looked at, so no onset is given. A clear window, in which it stays under 1 just above the plasmon, is looked for only where the plasmon lies under 5 eV.", "At 633 nm, by axis, ε is 24 + 48i across c and −6.0 + 26i along c.", "Between 0.5 and 5 eV, a small sphere of it in water absorbs with its most prominent peak at 0.67 eV, where its cross-section for each volume is 4.5 μm² per μm³ and ε is −2.1 + 15i for the polarisation that absorbs most. By 5 eV that cross-section has risen further, to 53. The sphere's plasmon needs ε₁ near −3.5 and a small ε₂.", "From 1.73 eV to 2.23 eV, ε₁ is negative for one polarisation and positive for another, and that is the widest of several such stretches. But to count as hyperbolic it has to be larger in size than ε₂ in both, and no such range is 0.05 eV wide. Within that stretch it comes nearest at 2.04 eV, where ε is 15 + 51i across c and −5.8 + 22i along c."]}, "run_times": {"this_property": ["r²SCAN single point with independent-particle optics (9 atoms, 539 k-points, 82 bands, k·p interpolation between the k-points): 59 s on 4 vCPUs (AMD EPYC)."]}}